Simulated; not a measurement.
{"formula": "BiAlO3", "space_group": "R3c", "property": "quasiparticle band gap", "method": {"name": "G₀W₀ from r²SCAN, without phonons or spin–orbit coupling, but for the values that name the coupling", "program": "dft", "known_error": "In our tests on nine simple compounds of Tl, Pb or Bi, G₀W₀ from r²SCAN was 0.3 eV too wide on average with spin–orbit coupling."}, "notes": ["For the gap with spin–orbit coupling, each band edge is moved as the coupling moves it in r²SCAN.", "Excitons absorb light below this gap: by some tens of meV in a covalent semiconductor, by up to several tenths of an eV in an oxide, and by 1 to 4 eV where molecular ions or separate groups, such as NO₂⁻ or VO₄³⁻, hold them.", "The DFT code gives the quasiparticle levels, and our own scripts extrapolate them in plane waves and k-points and interpolate them onto a denser mesh of k-points.", "Coordinates of k are in the reciprocal axes of the conventional cell.", "The remaining notes are on the crystal's structure and ground state.", "The measured crystal that matches it was made under high pressure, and may be only metastable at normal pressure.", "A real form can lie above another if it is made at high pressure or temperature. DFT can also misrank two forms, as r²SCAN puts rutile above anatase, and hcp Co above bcc."], "caution": "The crystal's structure or ground state is in some doubt; see the notes after the results.", "values": {"band_gap_eV": 4.41, "gap_type": "indirect, but nearly direct", "valence_top_at": "near k = (0, 0.34, 1.06)", "conduction_bottom_at": "zone-boundary point k = (0, 0.5, 1)", "least_direct_gap_eV": 4.47, "least_direct_gap_at": "zone-boundary point k = (0, 0.5, 1)", "numerical_error_eV": 0.07, "quasiparticle_weight_at_valence_top": 0.77, "quasiparticle_weight_at_conduction_bottom": 0.83, "gap_between_the_same_states_in_r²SCAN_eV": 3.45, "gap_between_the_same_states_with_bare_exchange_eV": 11.0, "band_gap_with_spin_orbit_eV": 4.0, "least_direct_gap_with_spin_orbit_eV": 4.06}, "structure": {"cell": {"a": 5.373, "c": 13.358}, "sites": [["Bi", "6a", 0, 0, 0], ["Al", "6a", 0, 0, 0.2241], ["O", "18b", 0.1352, 0.3445, 0.295]], "relaxed_in": "r²SCAN", "starting_structure": "a measured one from the Crystallography Open Database"}, "ground_state": {"method": "r²SCAN", "program": "dft", "energy_above_hull_meV_per_atom": 53, "band_gap_eV": 3.45, "band_gap_with_spin_orbit_eV": 3.02, "magnetic_order": "none"}, "notes_on_the_results": {"notes": ["At their nearest, the two edges' k-points lie 0.22 Å⁻¹ apart.", "On 64 k-points, with the screening and the empty bands cut off at 100 eV, G₀W₀'s gap is an unconverged 4.04 eV. Extrapolating the mesh, from 27 and 64 points, changes that by −0.02 eV. Extrapolating the basis, by runs with harder PAW files and cutoffs of up to 400 eV on a coarser mesh, and by a remainder that is fitted to higher cutoffs in small cells, changes it by +0.39 eV. An edge lies between the mesh's points, where the correction is interpolated. The numerical error is about ±0.07 eV, mostly from the basis.", "The remaining notes are on the crystal's structure and ground state.", "Another structure of this formula, one built by analogy with a form of BiGaO₃, in space group Pcca, lies 7 meV per atom below the crystal."]}, "run_times": {"this_property": ["G₀W₀@r²SCAN quasiparticle energies with their ground state, 5 runs (10 atoms): from 6 s (4 k-points, 289 bands, 100 eV screening cutoff) to 32 s (4×4×4 k-mesh, 289 bands, 100 eV screening cutoff) on 4 vCPUs (AMD EPYC), summing to 83 s.", "G₀W₀@r²SCAN quasiparticle energies with their ground state (10 atoms, 4 k-points, 2,074 bands, 400 eV screening cutoff): 18 s on 16 vCPUs (AMD EPYC).", "r²SCAN single point with band energies, 2 runs (10 atoms, 108 k-points): 7 s (bands at 5 k-points) and 7 s (bands at 2 k-points) on 4 vCPUs (AMD EPYC).", "r²SCAN+SOC single point with band energies (10 atoms, 108 k-points, with a search for the band edges over many further k-points): 17 s on 16 vCPUs (Intel Xeon).", "Together these used 16 vCPU-minutes."]}}